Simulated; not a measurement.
{"formula": "Sc3TiCu2", "space_group": "P4mm", "property": "magnetic ground state among collinear orders", "method": {"name": "r²SCAN", "program": "dft", "known_error": "On metals with no moment on V to Ni or in an f shell in our tests, it told rightly whether a magnet has a net moment or is an antiferromagnet in 4 of 7, gave moments to 7 of 18 that have no magnetic order, and made weak magnets' moments several times too large. Its competing phases and elements may have used any of our builds. Put on one zero, their energies agreed within 0.13 meV per atom in nine of ten, but about one magnetic run in fifty ended in another state."}, "notes": ["The moments are spins alone, and a site's is that within a sphere whose radius is about 0.4 of its atom's shortest bond.", "A label such as Sc1 counts that element's sites, in the structure's order.", "The polarisation is averaged over about 0.1 eV.", "r²SCAN can give a metal moments that are too large, or that the real one lacks, and can choose the wrong order."], "caution": "Some of these results are doubtful; see the notes after them.", "values": {"magnetic_order": "ferromagnetic", "kind_of_order_is_decided_in_this_method": true, "net_moment_μB_per_formula_unit": 2.12, "magnetisation_T": 0.22, "site_moments_μB": {"Sc1": 0.2, "Sc2": 0.09, "Sc3": 0.12, "Ti": 0.86, "Cu1": 0.06}, "spin_polarisation_at_fermi_level_percent": 14, "list_of_orders": [{"order": "parallel spins", "energy_meV_per_magnetic_atom": 0}, {"order": "spins opposed in none of the Ti–Ti pairs at 3.17 Å, none at 4.48 Å and half at 11.17 Å", "energy_meV_per_magnetic_atom": 18.2}, {"order": "spins opposed in none of the Ti–Ti pairs at 3.17 Å, none at 4.48 Å and all at 11.17 Å", "energy_meV_per_magnetic_atom": 30}, {"order": "spins opposed in half of the Ti–Ti pairs at 3.17 Å, all at 4.48 Å and all at 11.17 Å", "energy_meV_per_magnetic_atom": 79}, {"order": "spins opposed in all of the Ti–Ti pairs at 3.17 Å, none at 4.48 Å and all at 11.17 Å (0.6 μB on Ti)", "energy_meV_per_magnetic_atom": 129}]}, "structure": {"cell": {"a": 3.168, "c": 11.174}, "sites": [["Sc", "1a", 0, 0, 0], ["Sc", "1a", 0, 0, 0.296], ["Sc", "1b", 0.5, 0.5, 0.5287], ["Ti", "1b", 0.5, 0.5, 0.8068], ["Cu", "1a", 0, 0, 0.6851], ["Cu", "1b", 0.5, 0.5, 0.146]], "relaxed_in": "r²SCAN", "starting_structure": "a calculated one from the Open Quantum Materials Database"}, "ground_state": {"method": "r²SCAN", "program": "dft", "energy_above_hull_meV_per_atom": 104}, "notes_on_the_results": {"notes": ["By their coarse meshes of k-points, the list's energies can be several meV off.", "This is the lowest state found from nine collinear starts. The list's distances and energies, per Ti, are from rougher runs with fewer k-points, on the structure relaxed from parallel spins. With the two compared states relaxed and with the full k-points, the best other state of short period (spins opposed in none of the pairs at 3.17 Å, none at 4.48 Å and all at 11.17 Å) lies 32 meV per Ti higher. An order that turns over less often, as with two layers up and two down, or unevenly, as with one spin in four, lies closer to parallel spins, at +15.7 meV per Ti with the full k-points, but isn't counted as the best other state. The list leaves out further states, from +94 up."]}}